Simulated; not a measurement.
{"formula": "Cs2Cu3PuCl12", "space_group": "C2/m", "property": "electric field gradients and quadrupole couplings", "method": {"name": "r²SCAN+U+rVV10 (U = 3 eV on Cu)", "program": "dft", "known_error": "In our tests on 74 crystals, none a known magnet or with a U, 83 quadrupole couplings lay typically 10% from the measured ones, but small ones can be far off, and in four salts with nearly degenerate d orbitals Fe's Mössbauer splittings were mostly 1.6 to 3 times too large."}, "notes": ["The gradients are for atoms at rest. Vzz is the tensor's principal value of largest size. A coupling is the size of eQVzz/h, for the isotope's tabulated quadrupole moment Q (Stone, IAEA, INDC(NDS)-0833, 2021). A site's number counts its element's sites in the structure's order.", "Spin–orbit coupling is left out, which can move the gradients at and beside Pu. In our tests it moved some heavy elements' by next to nothing, and Bi's in Bi₂Se₃ by over half.", "The gradients are those of the magnetic state, whose order, uneven filling of the orbitals or slight distortion can give a site a gradient or an asymmetry that the structure's symmetry forbids. Where it makes a site's atoms differ, the largest is given. An NQR line leaves out the hyperfine field of that order, which would split it.", "The remaining notes are on the crystal's structure and ground state.", "A partly filled 5f shell has several states in r²SCAN, and a calculation can end in one that is up to 0.1 eV per atom above the lowest, with another gap and another ranking of the magnetic orders. An order of the 5f electrons can distort a crystal far more here than it really does: in our tests it strained a cubic one by 3.5%.", "r²SCAN puts the filled 5f levels of plutonium too high and the empty ones too low, so the real gap may be much wider than r²SCAN's, as it was by 1.5 to 2 eV in our tests of three dioxides.", "With spin–orbit coupling a gap in r²SCAN+U+rVV10 is usually too narrow, so it needn't be nearer the real one than the gap without.", "r²SCAN+U+rVV10 can choose the wrong magnetic order, or give one to a crystal that really has none."], "caution": "The crystal's structure or ground state is in some doubt; see the notes after the results.", "structure": {"cell": {"a": 14.744, "b": 8.458, "c": 9.694, "beta": 120.25}, "sites": [["Cs", "4i", 0.3764, 0, 0.6844], ["Cu", "2a", 0, 0, 0], ["Cu", "4e", 0.25, 0.25, 0], ["Pu", "2c", 0, 0, 0.5], ["Cl", "4i", 0.0937, 0, 0.3322], ["Cl", "4i", 0.3173, 0, 0.0552], ["Cl", "8j", 0.1107, 0.2009, 0.0313], ["Cl", "8j", 0.1377, 0.2173, 0.6628]], "relaxed_in": "r²SCAN+U+rVV10 (U = 3 eV on Cu)", "starting_structure": "a calculated one from the Alexandria database"}, "values": {"sites": {"Cs": {"Vzz_1e21_V_per_m2": -0.178, "asymmetry": 0.52, "isotope": "133Cs", "quadrupole_coupling_size_MHz": 0.015, "highest_NQR_line_MHz": 0.003}, "Cu1": {"Vzz_1e21_V_per_m2": -13.0, "asymmetry": 0.01, "Vzz_axis": "at 90° to its shortest bond (to Cl)", "isotope": "63Cu", "quadrupole_coupling_size_MHz": 69.2, "highest_NQR_line_MHz": 34.6}, "Cu2": {"Vzz_1e21_V_per_m2": -13.6, "asymmetry": 0.08, "Vzz_axis": "at 89° to its shortest bond (to Cl)", "isotope": "63Cu", "quadrupole_coupling_size_MHz": 72.1, "highest_NQR_line_MHz": 36.1}, "Pu": {"Vzz_1e21_V_per_m2": null}, "Cl1": {"Vzz_1e21_V_per_m2": 5.93, "asymmetry": 0.32, "isotope": "35Cl", "quadrupole_coupling_size_MHz": 11.7, "highest_NQR_line_MHz": 5.96}, "Cl2": {"Vzz_1e21_V_per_m2": 16.0, "asymmetry": 0.7, "isotope": "35Cl", "quadrupole_coupling_size_MHz": 31.7, "highest_NQR_line_MHz": 17.1}, "Cl3": {"Vzz_1e21_V_per_m2": 18.3, "asymmetry": 0.41, "isotope": "35Cl", "quadrupole_coupling_size_MHz": 36.1, "highest_NQR_line_MHz": 18.5}, "Cl4": {"Vzz_1e21_V_per_m2": 4.64, "asymmetry": 0.31, "isotope": "35Cl", "quadrupole_coupling_size_MHz": 9.16, "highest_NQR_line_MHz": 4.65}}}, "ground_state": {"method": "r²SCAN+U+rVV10", "program": "dft", "energy_above_hull_meV_per_atom": 85, "magnetic_order": "ferrimagnetic"}, "notes_on_the_results": {"notes": ["In 10²¹ V/m², Vzz comes out as −35.6 (asymmetry 0.55) at Pu. That isn't given as a value, since the f shell may be partly filled, and this calculation can't be relied on for which of its orbitals are filled.", "By Löwdin's projections, Cu1's d orbitals hold 9.46 electrons, and dxy + dx²−y² − (dxz + dyz)/2 − dz² is −0.49, with z along the axis of Vzz; Cu2's d orbitals hold 9.43 electrons, and dxy + dx²−y² − (dxz + dyz)/2 − dz² is −0.51, with z along the axis of Vzz. These counts move charge from anions to cations, so they compare only between sites with like neighbours, and to about 0.03 electron. A positive imbalance makes Vzz more positive, but uneven p orbitals, which aren't counted, often outweigh it.", "The remaining notes are on the crystal's structure and ground state.", "The crystal's relaxation began in space group R-3m with 18 atoms in the primitive cell, and didn't keep that symmetry.", "The ground state's moments on plutonium are the spins alone, without the orbital moments that spin–orbit coupling brings. The real moments on plutonium, and their order, may be quite different, or they may vanish.", "The electrons with a U may settle in several states, and this is the lowest that a search found in this cell."]}, "run_times": {"this_property": ["r²SCAN+U+rVV10 single point with electric field gradients (18 atoms, 180 k-points, spin-polarised): 11 min on 16 vCPUs (Intel Xeon).", "r²SCAN+U+rVV10 single point (18 atoms, 180 k-points, spin-polarised): 12 min on 16 vCPUs (Intel Xeon).", "Together these used 6.2 vCPU-hours."]}}